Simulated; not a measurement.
{"formula": "Fe2Mo3O12", "space_group": "P-1", "property": "refractive index and optical absorption", "method": {"name": "r²SCAN+U by independent particles, moved to HSE06's gap, without excitons, local fields, phonons or spin–orbit coupling", "program": "dft", "known_error": "We have no test on magnets, and in our tests on 54 other crystals with direct gaps over 1.2 eV, it missed the refractive index measured below the gap by 3% on average."}, "notes": ["In a magnet one shift for all transitions is crude, and those within an ion's own shell, which colour many such crystals, are missing.", "The onsets share the error of HSE06's gap. In our tests on 44 magnetic insulators of 3d metals, HSE06 missed the measured gap, mostly an edge of absorption, by 0.7 eV on average, and was usually too wide.", "The remaining notes are on the crystal's structure and ground state.", "In our tests on oxides, the gap in r²SCAN with a U missed measured ones by 0.5 eV on average, and was about as often too wide as too narrow.", "r²SCAN+U can choose the wrong magnetic order, or give one to a crystal that really has none."], "caution": "The crystal's structure or ground state is in some doubt; see the notes after the results.", "values": {"refractive_index_at_long_wavelengths": 2.08, "electronic_permittivity": 4.31, "refractive_index_at_589_nm": 2.16, "refractive_index_at_589_nm_by_polarisation": {"at 32° from c": 2.13, "at 23° from b": 2.15, "at 60° from a": 2.2}, "birefringence_at_long_wavelengths": 0.065, "birefringence_at_589_nm": 0.072, "abbe_number": 17, "onset_of_direct_absorption_at_1_per_μm_eV": 3.72, "onset_above_band_gap_eV": 0.09, "onset_of_direct_absorption_at_10_per_μm_eV": 3.99, "direct_absorption_at_589_nm_per_μm": 0, "efficiency_of_an_ideal_solar_cell_0.5_μm_thick_by_direct_absorption_percent": 0.5}, "structure": {"cell": {"a": 6.719, "b": 8.55, "c": 10.334, "alpha": 106.74, "beta": 101.34, "gamma": 110.22}, "sites": [["Fe", "2i", 0.0444, 0.1982, 0.007], ["Fe", "2i", 0.3577, 0.9402, 0.5971], ["Mo", "2i", 0.1685, 0.1189, 0.3324], ["Mo", "2i", 0.1846, 0.6616, 0.2543], ["Mo", "2i", 0.3992, 0.7505, 0.8677], ["O", "2i", 0.0318, 0.7641, 0.1713], ["O", "2i", 0.0754, 0.0642, 0.1379], ["O", "2i", 0.0847, 0.9445, 0.6282], ["O", "2i", 0.1423, 0.4436, 0.143], ["O", "2i", 0.2894, 0.3451, 0.4049], ["O", "2i", 0.2016, 0.7, 0.4348], ["O", "2i", 0.2684, 0.8562, 0.9745], ["O", "2i", 0.2036, 0.5302, 0.7765], ["O", "2i", 0.3595, 0.2472, 0.0238], ["O", "2i", 0.3422, 0.0397, 0.4371], ["O", "2i", 0.4626, 0.8466, 0.7365], ["O", "2i", 0.461, 0.7977, 0.2705]], "relaxed_in": "r²SCAN+U (U = 2.5 eV on Fe and 2.7 eV on Mo)", "starting_structure": "a calculated one from the Materials Project"}, "ground_state": {"method": "r²SCAN+U", "program": "dft", "energy_above_hull_meV_per_atom": 25, "magnetic_order": "antiferromagnetic"}, "notes_on_the_results": {"notes": ["Every transition is moved up by 0.96 eV, which makes the least direct gap 3.65 eV, as in HSE06. That is also its band gap, to within 0.02 eV.", "The transition across r²SCAN+U's least direct gap is forbidden or nearly so: its Kane energy 2|p|²/m is under 0.01 eV. The first transition at that point whose mean Kane energy is 1 eV or more lies 1.18 eV higher.", "Some polarisation reaches 1 per μm at 3.68 eV, and at 3.84 eV all of them do, a spread of 0.15 eV. The first polarisation lies at 46° from b and the last at 20° from c, 67° apart.", "Up to 11 eV, the mean ε₂, smoothed by 0.1 eV, has peaks of 5.9 at 6.1 eV and 4.6 at 8.5 eV.", "The remaining notes are on the crystal's structure and ground state.", "The crystal's relaxation moved far from the starting structure.", "The crystal lies 25 meV per atom above another structure of this formula, one from the Materials Project in space group Pbcn."]}, "run_times": {"this_property": ["HSE06 single point with band energies (68 atoms, 6 k-points, bands at 2 k-points, spin-polarised): 2.9 min on 32 vCPUs (Intel Xeon).", "r²SCAN+U single point with independent-particle optics (68 atoms, 48 k-points, 24-point k-mesh for the optics, 602 bands, k·p interpolation between the k-points, spin-polarised): 4.2 min on 16 vCPUs (AMD EPYC).", "r²SCAN+U single point with independent-particle optics (68 atoms, 48 k-points, 1 k-point for the optics, 208 empty bands, spin-polarised): 5.3 min on 16 vCPUs (AMD EPYC).", "Together these used 4.1 vCPU-hours."]}}